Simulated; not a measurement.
{"formula": "ScGe", "space_group": "Cmcm", "property": "plasma frequency and Fermi velocity", "method": {"name": "r²SCAN", "program": "The DFT code and BoltzTraP2 26.3.1", "known_error": "In our tests on 28 metals, its plasma frequencies missed the measured ones by 13% in the median and were mostly too high, most of all in the magnets Fe and FeSn, at 1.7 and 2.6 times the measured."}, "notes": ["BoltzTraP2 interpolated the bands from 605 irreducible k-points. The sums over the Fermi surface are at 300 K, without spin–orbit coupling. The plasma frequency is Drude's, unscreened. All electrons are taken to have one mean free path λ, which isn't calculated. Correlations that make electrons heavier are left out.", "The remaining notes are on the crystal's structure and ground state.", "A crystal with this formula and space group has been made, but this one began from another, predicted structure, and needn't have the same arrangement of atoms."], "caution": "The crystal's structure or ground state is in some doubt; see the notes after the results.", "structure": {"cell": {"a": 4.069, "b": 12.267, "c": 6.139}, "sites": [["Sc", "4c", 0, 0.0452, 0.25], ["Sc", "4c", 0, 0.7783, 0.25], ["Ge", "8f", 0, 0.3942, 0.0405]], "relaxed_in": "r²SCAN", "starting_structure": "a calculated one from the Alexandria database"}, "values": {"plasma_frequency_eV": 3.45, "rms_fermi_velocity_1e5_m_per_s": 4.04, "resistivity_times_mean_free_path_1e-16_ohm_m2": 18.8, "lowest_plasma_frequency_eV": 2.75, "highest_plasma_frequency_eV": 4.24, "resistivity_times_mean_free_path_along_best_axis_1e-16_ohm_m2": 14.2, "resistivity_times_mean_free_path_along_worst_axis_1e-16_ohm_m2": 27.2}, "ground_state": {"method": "r²SCAN", "program": "dft", "energy_above_hull_meV_per_atom": 39, "magnetic_order": "none"}, "notes_on_the_results": {"notes": ["The plasma frequency is 4.24 eV along c, 3.17 along b and 2.75 along a, with a root mean square of 3.45. On their own k-mesh, these sums have 0.53 states per eV and atom at the Fermi level.", "The resistivity times λ is 14.2 × 10⁻¹⁶ Ω m² along c, 18.9 along b and 27.2 along a, with a harmonic mean of 18.8.", "The remaining notes are on the crystal's structure and ground state.", "The crystal lies 39 meV per atom above another structure of this formula, one from the Materials Project in space group Cmcm too but with its atoms arranged differently."]}, "run_times": {"this_property": ["r²SCAN single point with band energies (8 atoms, 320 k-points, bands at 99 k-points): 17 s on 4 vCPUs (AMD EPYC).", "r²SCAN single point with band energies, 4 runs (8 atoms, 320 k-points): from 9 s (bands at 228 k-points) to 14 s (bands at 320 k-points) on 16 vCPUs (AMD EPYC), summing to 45 s.", "BoltzTraP2, band interpolation and Boltzmann transport, 3 runs (8 atoms, 4 bands): from 4 s (99 irreducible k-points) to 5 s (228 irreducible k-points) on 4 vCPUs (AMD EPYC), summing to 13 s.", "Together these used 14 vCPU-minutes."]}}